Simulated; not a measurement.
{"formula": "C6H12Li2O12S2", "space_group": "P-1", "property": "relaxed structure and formation energy", "method": {"name": "r²SCAN+rVV10", "program": "dft", "known_error": "On molecular and organic crystals with hydrogen in our tests, none with a Hubbard U, it put 14 formation energies 0.1 eV per atom below their measured enthalpies, and made volumes 5% too small, on average. Its competing phases and elements may have used any of our builds. Put on one zero, their energies agreed within 0.13 meV per atom in nine of ten, but about one magnetic run in fifty ended in another state."}, "notes": ["The hull is built from a list of measured and predicted phases of these elements, in the same method. Most of those were relaxed by a learned potential and then loosely by DFT, which in a few left the potential's cell as it was.", "The formation energy leaves out zero-point energy, which matters with so much hydrogen.", "An organic compound can lie far above the hull and still keep, since its bonds change only over high barriers.", "The groups are judged by their atoms' distances, and leave out bonds to metals.", "A label such as H1 counts that element's sites, in the structure's order.", "The formation energy is relative to bcc Li, H₂ molecules, graphite, O₂ molecules and orthorhombic S₈.", "Our list of phases has no other structure of this formula, so none was compared.", "The gap in r²SCAN+rVV10 is typically 20 to 30% too narrow, by our tests."], "values": {"formation_energy_eV_per_atom": -1.012, "energy_above_hull_meV_per_atom": 104, "cohesive_energy_eV_per_atom": 4.48, "band_gap_eV": 3.47, "gap_is_direct": false, "least_direct_gap_eV": 3.55, "density_g_per_cm3": 1.96, "volume_Å3_per_atom": 8.82, "magnetic_order": "none", "covalent_groups_of_non_metals_per_formula_unit": {"H2O": 4, "C6H4O8S2": 1}, "dimensions_of_bonding": 1, "is_polar": false, "nearest_neighbours_Å": {"H–O": 0.97, "H–C": 1.08, "C–O": 1.36, "C–C": 1.39, "O–S": 1.46, "Li–O": 1.96}, "neighbours": {"Li": "6 O at 1.96 to 2.43 Å [LiO₆ octahedron, uneven bonds, angles 81 to 104°]", "H1, H2 and H4": "1 O at 0.97 Å, facing 1 O at 1.87 to 1.90 Å (O–H···O 146 to 177°)", "H3 and H5": "1 O at 0.98 to 1.00 Å, facing 1 O at 1.67 to 1.73 Å (O–H···O 165 to 172°)", "H6": "1 C at 1.08 Å", "C1": "2 C at 1.39 and 1.40 Å (121° apart) and 1 S at 1.76 Å", "C2": "1 O at 1.36 Å and 2 C at 1.39 and 1.40 Å", "C3": "1 H at 1.08 Å and 2 C at 1.39 Å (C–C–C 120°)", "O1 and O4": "1 S at 1.47 Å and 1 Li at 2.05 to 2.09 Å", "O2": "1 S at 1.46 Å", "O3 and O6": "2 H at 0.97 to 0.98 Å (106° apart) and 1 Li at 1.96 to 2.04 Å", "O5": "1 H at 1.00 Å, 1 C at 1.36 Å and 2 Li at 2.29 and 2.43 Å", "S": "3 O (1 at 1.46 and 2 at 1.47 Å) and 1 C at 1.76 Å"}, "shortest_distances_of_other_pairs_Å": {"Li–Li": 3.25}, "lowest_mixture_of_other_formulas": [{"formula": "H2O", "space_group": "R-3", "share_of_atoms": 0.441, "formation_energy_eV_per_atom": -1.067, "structure_is_from": "the Materials Project"}, {"formula": "Li2SO4·H2O", "space_group": "P2_1", "share_of_atoms": 0.294, "formation_energy_eV_per_atom": -1.777, "structure_is_from": "the Materials Project"}, {"formula": "C", "share_of_atoms": 0.147}, {"formula": "CO2", "space_group": "Pa-3", "share_of_atoms": 0.088, "formation_energy_eV_per_atom": -1.384, "structure_is_from": "the Materials Project"}, {"formula": "S", "share_of_atoms": 0.029}], "energy_above_that_mixture_meV_per_atom": 104}, "measured": ["Measured at 295 K: a = 6.375 Å, b = 7.191 Å, c = 8.248 Å, α = 73.61°, β = 68.38° and γ = 66.73° (Wan et al., CrystEngComm, 2012; COD 7208241). The relaxed volume is 5.9% smaller. In the measured cell, the relaxed fractional coordinates put every atom but H within 0.11 Å of its measured place, and every H within 0.21 Å. A measured place of H is often rough, above all where it was found with X-rays, which hardly see H and put it too near the atom that it is bonded to.", "Measured: volume 9.38 Å³/atom (295 K, diffraction)."], "structure": {"cell": {"a": 6.196, "b": 7.092, "c": 8.088, "alpha": 72.7, "beta": 69.34, "gamma": 66.55}, "sites": [["Li", "2i", 0.1975, 0.318, 0.0997], ["H", "2i", 0.0928, 0.0071, 0.3101], ["H", "2i", 0.1787, 0.0953, 0.4203], ["H", "2i", 0.2849, 0.6739, 0.8733], ["H", "2i", 0.3489, 0.6967, 0.0837], ["H", "2i", 0.3609, 0.9042, 0.9478], ["H", "2i", 0.4679, 0.2195, 0.3959], ["C", "2i", 0.3409, 0.3938, 0.6075], ["C", "2i", 0.3581, 0.5504, 0.6691], ["C", "2i", 0.4816, 0.3425, 0.4407], ["O", "2i", 0.1084, 0.5684, 0.2243], ["O", "2i", 0.1454, 0.1112, 0.6552], ["O", "2i", 0.2026, 0.0796, 0.2992], ["O", "2i", 0.1996, 0.1686, 0.9173], ["O", "2i", 0.2183, 0.5919, 0.8348], ["O", "2i", 0.4336, 0.751, 0.9633], ["S", "2i", 0.1301, 0.2664, 0.7476]], "relaxed_in": "r²SCAN+rVV10", "before_relaxation": {"source": "a measured one from the Crystallography Open Database", "space_group": "P-1", "cell": {"a": 6.375, "b": 7.191, "c": 8.248, "alpha": 73.61, "beta": 68.38, "gamma": 66.73}, "sites": [["Li", "2i", 0.1973, 0.316, 0.097], ["H", "2i", 0.099, 0.017, 0.302], ["H", "2i", 0.168, 0.102, 0.398], ["H", "2i", 0.283, 0.658, 0.866], ["H", "2i", 0.365, 0.716, 0.068], ["H", "2i", 0.377, 0.8881, 0.94], ["H", "2i", 0.4601, 0.2479, 0.4001], ["C", "2i", 0.3415, 0.3972, 0.6064], ["C", "2i", 0.3641, 0.548, 0.6688], ["C", "2i", 0.4762, 0.3491, 0.4397], ["O", "2i", 0.0998, 0.5674, 0.2211], ["O", "2i", 0.1474, 0.1228, 0.6508], ["O", "2i", 0.1863, 0.0847, 0.2951], ["O", "2i", 0.2015, 0.1765, 0.9075], ["O", "2i", 0.2268, 0.5886, 0.8351], ["O", "2i", 0.4355, 0.7589, 0.9635], ["S", "2i", 0.1318, 0.2728, 0.7451]]}}, "notes_on_the_results": {"notes": ["DFT reaches this structure both by itself and after a learned potential has taken the relaxation's first steps. No distortion of lower symmetry was looked for, except any that an order of spins or orbitals brings, so the crystal may be unstable against one.", "Its volume ends 6% smaller than in the measured structure from which it began. The calculation leaves out thermal and zero-point expansion.", "Through its 6 O, Li shares an edge with 1 Li, and corners with 2 S. Through its 3 O, S shares corners with 2 Li. That count leaves out C.", "The strongest bonds, judged by their lengths, form chains, and the shortest contact between those is H–O at 1.67 Å. Between atoms other than H it is O–O at 2.65 Å.", "The relaxed crystal is itself among the listed phases, and the Materials Project or the COD lists a sample in its space group.", "No moments survive from a start with parallel spins.", "The band gap is indirect, from the zone-boundary point k = (0.5, 0.5, 0) to the zone-boundary point k = (0, 0.5, 0). The least direct gap lies at the zone-boundary point k = (0, 0.5, 0.5). Here k is in the reciprocal axes of the conventional cell."]}, "run_times": {"relaxation_and_ground_state": ["The learned potential PET-MAD, first guess at the structure, which DFT may not use (34 atoms): 21 s on 4 vCPUs (AMD EPYC).", "r²SCAN+rVV10 single point, 2 runs (34 atoms, 36 k-points, spin-polarised): 3 s each on one H100 GPU.", "r²SCAN+rVV10 relaxation, 3 runs (34 atoms): from 9 s (3×3×3 k-mesh, 10 steps) to 11 s (120 k-points, 2 steps) on 16 vCPUs (AMD EPYC), summing to 31 s.", "r²SCAN+rVV10 single point with band energies (34 atoms, 48 k-points, bands at 155 k-points): 3 s on one H100 GPU.", "r²SCAN+rVV10 single point with band energies (34 atoms, 48 k-points, bands at 67 k-points): 7 s on 16 vCPUs (AMD EPYC).", "Together these used 12 vCPU-minutes and 9 s of an H100."]}}